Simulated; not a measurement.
{"property": "hyperfine couplings of a paramagnetic defect, as ESR and ENDOR would see them", "host": "α-Al₂O₃", "formula": "Al2O3", "defect": "La on a site of Al next to Y on a site of Al", "symbol": "La_Al–Y_Al", "charge": -1, "spin_S": "1/2", "method": "Every coupling is calculated by DFT, and not measured, in the plane-wave PAW program VASP 6.6.1 (a patched build), with the tensors as in Szász, Hornos, Marsman and Gali (Phys. Rev. B 88, 075202). Each is under its method's name: the screened hybrid HSE06; DD-PBE0, an unscreened hybrid with a share of 1/ε∞ = 0.322 of exact exchange (with ε∞ from r²SCAN in our DFT code); the meta-GGA r²SCAN; or the GGA PBEsol. With less exact exchange a trapped carrier tends to spread further. The cell has 190 sites, on r²SCAN's lattice from our DFT code, with the Γ point alone, a cutoff of 400 eV and the PAW files Al_GW, La_GW, O and Y_sv. The starting structure and the spin came from an earlier search over sites, shapes and spins, in r²SCAN and HSE06 in our DFT code. HSE06 relaxed it at that spin, aiming at forces under 0.05 eV/Å. Each method was then made self-consistent at that one structure and spin, from HSE06's orbitals. The contact term includes VASP's perturbative term for the core's polarisation at O, which VASP finds with a GGA's potential in every method. It leaves out the frozen core's polarisation at Al, La and Y. No quadrupole coupling is given for La, as the field gradient there depends too much on the PAW file or on spin–orbit coupling. The calculation is scalar-relativistic, with no spin–orbit coupling, and so has no g shift and no orbital term. It has no vibrations either. Nuclear spins, moments and abundances are from EasySpin's table, after Stone (IAEA INDC(NDS)-0658 and 0650).", "lab_check": "Couplings of a host's own d metal, or of a guest like it, with spin in its d shell are hardly checked, and may be as poor as those of other transition metals. For transition-metal guests' own nuclei, the method missed its check against 28 measured couplings: HSE06's median error in a coupling's size was 39%, with 8 within 30%. DD-PBE0's was 39%, r²SCAN's 51% and PBEsol's 48%. Even the 16 d³ and d⁵ ions of V to Fe, which have little orbital moment, were all too small in size in HSE06, by 30 to 57%. The 5 d⁷ and d⁸ ions of Co, Ni and Cu, whose orbital term is left out, were all too large, by 15 to 216%. For nuclei other than transition-metal guests' own, the method passed its check against 73 measured couplings of 45 centres: HSE06's median error in a coupling's size was 7%, with 65 within 30%. DD-PBE0's was 7%, r²SCAN's 10% and PBEsol's 19%. HSE06's median error in 16 measured quadrupole couplings' sizes was 8%, and 58 of 71 centres had the point group of their source's model. Signs weren't checked, and many of the measured values were read from abstracts or from others' tables. Another 8 measured centres have no finished calculation.", "known_error": "In tests in HSE06 on a few centres, the largest coupling of the atom with the most spin changed by up to 7% in a cell twice as large (5 centres, in SiC, AlN, Si₃N₄ and HfO₂), by up to 3% with a higher cutoff and finer grids (9 centres), and by under 1% when relaxed further (10). In the first two of those tests, weaker couplings changed by up to 11% and 6%. All of those were at the Γ point. For five more centres in smaller cells of InGaZnO₄, In₂O₃ and ZnO, three of them at a mean-value point, the higher cutoff and finer grids changed none by over 4%. In narrower gaps the spin reaches further, and the errors are larger: for Se⁺ in Si, in PBEsol, 512 sites on a mesh changed the nearest Si's coupling by about 20%, and a weaker one by over a factor of two. Each PAW file was tested on a few small radicals or free ions, against all-electron X2C in PySCF in the same functional, with the coupling's operator by our own code. Each isotope below has VASP's error in a for the worst test with s-like spin, and for the worst with pure p or d spin, whose a comes from polarisation alone, where there was such a test. Those errors are percentages of the all-electron HSE06 value, and a positive one lies on the side away from zero. With p or d spin, much of r²SCAN's and PBEsol's difference from HSE06 in a is this error in the core's treatment, so b and the atoms' spins compare the functionals more fairly. The field gradients weren't tested in that way. Quadrupole couplings of B, Zn, Ga, Ge and In may be somewhat off. Searching 61 defects again, with three times the random moves, found a lower state at 7 of their 183 stable charges (4%).", "definitions": "Couplings are for H = S·A·I, with the state's whole spin S, and include the sign of the isotope's magnetic moment. The isotropic part a is the contact term. The axial part b is half of the dipolar principal value of largest size, so an axial tensor has a + 2b along its axis and a − b across it. At g = 2, 28.0 MHz splits a line by 1 mT. Vzz is the electric field gradient's principal value of largest size, and η is |Vxx − Vyy|/|Vzz|. In the methods other than HSE06, b and Vzz are from the principal values whose axes lie nearest to HSE06's. An atom's spin is the net spin, in electrons, of all the space that is nearer to it than to any other atom, so a vacancy's is shared among its neighbours. The parts by angular momentum are those within its PAW sphere, which misses much of a diffuse orbital and can take in some of a neighbour's. Places are in Å from the defect's middle. They and the axes are in the Cartesian frame of the primitive cell below. A small v is a vacancy.", "notes": ["Spin lies in the d shell of Y. Except in high-spin d⁵ and octahedral d³, the missing orbital term can change its couplings by up to a factor of three, or even their sign.", "The quadrupole coupling of Al may be somewhat too small, through its PAW file."], "structure_in_HSE06": {"atoms_as_element_x_y_z_spin": ["Y -1.11 0.63 -1.10 0.30", "La 1.11 -0.63 1.10 0.23", "O 0.95 0.77 -0.77 0.07", "O -2.07 2.41 -0.55 0.00", "O -2.36 -0.98 -0.57 0.03", "O 2.17 1.20 1.62 0.01", "O -0.97 -0.88 1.71 0.11", "O 2.29 -2.43 1.57 0.01", "O -0.37 -0.63 -2.85 0.00", "O -0.46 2.02 -2.85 0.01", "O -2.71 0.61 -2.82 0.01", "O 0.38 -2.05 -0.73 0.06", "O 2.81 -0.83 -0.74 0.00"]}, "spin_on_all_atoms_by_element": {"HSE06": {"Al": 0.09, "La": 0.23, "O": 0.38, "Y": 0.3}, "DD-PBE0": {"Al": 0.08, "La": 0.23, "O": 0.38, "Y": 0.3}, "r²SCAN": {"Al": 0.09, "La": 0.24, "O": 0.37, "Y": 0.3}, "PBEsol": {"Al": 0.14, "La": 0.21, "O": 0.4, "Y": 0.25}}, "isotopes": {"¹³⁹La": {"I": "7/2", "γ/2π_MHz/T": 6.061, "Q_barn": 0.2, "natural_abundance_percent": 99.91, "tests_on_radicals": {"with pure d spin": "none", "with s-like spin": {"all_electron_a_in_HSE06_MHz": 2920, "VASP's_error_percent": {"HSE06": -8, "r²SCAN": -11, "PBEsol": -17}}, "VASP's_error_in_b_in_HSE06_percent": -2}}, "⁸⁹Y": {"I": "1/2", "γ/2π_MHz/T": -2.095, "natural_abundance_percent": 100.0, "tests_on_radicals": {"with pure d spin": "none", "with s-like spin": {"all_electron_a_in_HSE06_MHz": -782, "VASP's_error_percent": {"HSE06": 3, "r²SCAN": 4, "PBEsol": 3}}, "VASP's_error_in_b_in_HSE06_percent": 8}}, "¹⁷O": {"I": "5/2", "γ/2π_MHz/T": -5.774, "Q_barn": -0.0256, "natural_abundance_percent": 0.038, "tests_on_radicals": {"with s-like spin": {"all_electron_a_in_HSE06_MHz": -275, "VASP's_error_percent": {"HSE06": 3, "r²SCAN": 15, "PBEsol": 6}}, "with pure p spin": {"all_electron_a_in_HSE06_MHz": -58.8, "VASP's_error_percent": {"HSE06": 5, "r²SCAN": 69, "PBEsol": 19}}, "VASP's_error_in_b_in_HSE06_percent": 2}}, "²⁷Al": {"I": "5/2", "γ/2π_MHz/T": 11.103, "Q_barn": 0.1466, "natural_abundance_percent": 100.0, "tests_on_radicals": {"with s-like spin": {"all_electron_a_in_HSE06_MHz": 640, "VASP's_error_percent": {"HSE06": -1, "r²SCAN": -5, "PBEsol": 0}}, "with pure p spin": {"all_electron_a_in_HSE06_MHz": -118, "VASP's_error_percent": {"HSE06": 4, "r²SCAN": 11, "PBEsol": -4}}, "VASP's_error_in_b_in_HSE06_percent": 0}}}, "about_the_shells": "No symmetry was imposed on the runs. The approximate point group has those of the crystal's operations that keep the nearby atoms within 0.07 Å (0.2 Å in a flexible network, if its bonds match), and the main spins and their couplings within 15%, in HSE06 or on a mesh if one was run. Spins and tensors are averaged over it, since the supercell and its k-point often have less symmetry than the defect. Where they split like nuclei by more than that, the group found is too low. A shell is the nuclei of one element that lie about as far from the defect's middle and whose principal values match within about 5% of the largest, by symmetry or by chance. Its values are their mean, and its place, neighbours and axis are those of one of them. Only the defect's own atoms, those with the most spin and the most strongly coupled are given, and none that lies nearly as close to the defect's image in the next cell. The values are for one frozen structure, whose spin can be gathered on fewer atoms than ESR finds. A real centre that hops or tunnels between like distortions shows their average, and one on another of the host's sites may differ.", "approximate_point_group": "C1", "shells": [{"nucleus": "¹³⁹La", "count": 1, "role": "the defect's own", "place_Å": "1.11 -0.63 1.10", "from_the_nearest_atom_with_the_most_spin_Å": 3.37, "neighbours": "9 O at 2.18 to 3.06 Å", "spin_on_each_atom": {"HSE06": 0.229, "DD-PBE0": 0.229, "r²SCAN": 0.244, "PBEsol": 0.206}, "spin_in_its_sphere_in_HSE06": {"s": 0.004, "p": 0.007, "d": 0.138, "f": 0.046}, "isotropic_a_MHz": {"HSE06": 123, "DD-PBE0": 105, "r²SCAN": 186, "PBEsol": 217}, "axial_b_MHz": {"HSE06": 7.8, "DD-PBE0": 7.65, "r²SCAN": 7.59, "PBEsol": 9.05}, "principal_values_in_HSE06_MHz": [139, 123, 109]}, {"nucleus": "⁸⁹Y", "count": 1, "role": "the defect's own and the one with the most spin in HSE06", "place_Å": "-1.11 0.63 -1.10", "neighbours": "7 O at 2.08 to 3.04 Å", "spin_on_each_atom": {"HSE06": 0.301, "DD-PBE0": 0.305, "r²SCAN": 0.297, "PBEsol": 0.248}, "spin_in_its_sphere_in_HSE06": {"s": 0.023, "p": 0.061, "d": 0.255, "f": 0.006}, "isotropic_a_MHz": {"HSE06": -87.6, "DD-PBE0": -88.8, "r²SCAN": -78.1, "PBEsol": -88.0}, "axial_b_MHz": {"HSE06": -7.45, "DD-PBE0": -7.63, "r²SCAN": -7.14, "PBEsol": -6.61}, "principal_values_in_HSE06_MHz": [-103, -83.8, -76.5], "axis_of_b_in_HSE06": "0.34 -0.57 0.74"}, {"nucleus": "¹⁷O", "count": 1, "place_Å": "-0.97 -0.88 1.71", "from_the_nearest_atom_with_the_most_spin_Å": 3.19, "spin_on_each_atom": {"HSE06": 0.109, "DD-PBE0": 0.112, "r²SCAN": 0.104, "PBEsol": 0.089}, "spin_in_its_sphere_in_HSE06": {"s": 0.006, "p": 0.028}, "isotropic_a_MHz": {"HSE06": -60.4, "DD-PBE0": -61.5, "r²SCAN": -61.0, "PBEsol": -59.6}, "core's_part_of_a_in_HSE06_MHz": 4.32, "axial_b_MHz": {"HSE06": -7.14, "DD-PBE0": -7.44, "r²SCAN": -6.96, "PBEsol": -5.35}, "principal_values_in_HSE06_MHz": [-74.7, -53.7, -52.9], "axis_of_b_in_HSE06": "0.12 -0.29 0.95", "quadrupole_coupling_eQVzz/h_MHz": {"HSE06": 3.61, "DD-PBE0": 3.62, "r²SCAN": 3.61, "PBEsol": 3.61}, "η_in_HSE06": 0.89}, {"nucleus": "¹⁷O", "count": 1, "place_Å": "0.38 -2.05 -0.73", "from_the_nearest_atom_with_the_most_spin_Å": 3.09, "neighbours": "3 Al at 1.80 to 2.00 Å and 1 La at 2.43 Å", "spin_on_each_atom": {"HSE06": 0.063, "DD-PBE0": 0.065, "r²SCAN": 0.061, "PBEsol": 0.052}, "spin_in_its_sphere_in_HSE06": {"s": 0.006, "p": 0.014}, "isotropic_a_MHz": {"HSE06": -58.3, "DD-PBE0": -58.0, "r²SCAN": -57.8, "PBEsol": -62.7}, "core's_part_of_a_in_HSE06_MHz": 1.59, "axial_b_MHz": {"HSE06": -3.59, "DD-PBE0": -3.78, "r²SCAN": -3.63, "PBEsol": -2.59}, "principal_values_in_HSE06_MHz": [-65.5, -54.9, -54.5], "axis_of_b_in_HSE06": "-0.64 0.75 0.13", "quadrupole_coupling_eQVzz/h_MHz": {"HSE06": 3.7, "DD-PBE0": 3.71, "r²SCAN": 3.64, "PBEsol": 3.59}, "η_in_HSE06": 0.57}, {"nucleus": "²⁷Al", "count": 1, "place_Å": "1.17 -3.49 -1.47", "from_the_nearest_atom_with_the_most_spin_Å": 4.72, "neighbours": "6 O at 1.80 to 1.99 Å", "spin_on_each_atom": {"HSE06": 0.009, "DD-PBE0": 0.009, "r²SCAN": 0.009, "PBEsol": 0.01}, "spin_in_its_sphere_in_HSE06": {"s": 0.005, "p": 0.003, "d": 0.001}, "isotropic_a_MHz": {"HSE06": 50.4, "DD-PBE0": 47.0, "r²SCAN": 51.0, "PBEsol": 67.0}, "axial_b_MHz": {"HSE06": 1.56, "DD-PBE0": 1.6, "r²SCAN": 1.51, "PBEsol": 1.2}, "principal_values_in_HSE06_MHz": [53.5, 48.9, 48.8], "axis_of_b_in_HSE06": "-0.30 0.80 0.52", "quadrupole_coupling_eQVzz/h_MHz": {"HSE06": -5.89, "DD-PBE0": -5.98, "r²SCAN": -5.6, "PBEsol": -5.31}, "η_in_HSE06": 0.38}, {"nucleus": "²⁷Al", "count": 1, "place_Å": "-1.33 -2.10 2.95", "from_the_nearest_atom_with_the_most_spin_Å": 4.89, "neighbours": "6 O at 1.78 to 2.06 Å", "spin_on_each_atom": {"HSE06": 0.008, "DD-PBE0": 0.008, "r²SCAN": 0.008, "PBEsol": 0.009}, "spin_in_its_sphere_in_HSE06": {"s": 0.005, "p": 0.003, "d": 0.001}, "isotropic_a_MHz": {"HSE06": 46.5, "DD-PBE0": 43.5, "r²SCAN": 46.8, "PBEsol": 64.3}, "axial_b_MHz": {"HSE06": 1.69, "DD-PBE0": 1.74, "r²SCAN": 1.62, "PBEsol": 1.29}, "principal_values_in_HSE06_MHz": [49.9, 44.9, 44.8], "axis_of_b_in_HSE06": "0.38 0.72 -0.58", "quadrupole_coupling_eQVzz/h_MHz": {"HSE06": -13.7, "DD-PBE0": -13.9, "r²SCAN": -13.2, "PBEsol": -12.9}, "η_in_HSE06": 0.08}, {"nucleus": "²⁷Al", "count": 1, "place_Å": "-3.62 -0.74 -1.94", "from_the_nearest_atom_with_the_most_spin_Å": 2.98, "neighbours": "6 O at 1.83 to 2.01 Å", "spin_on_each_atom": {"HSE06": 0.003, "DD-PBE0": 0.003, "r²SCAN": 0.003, "PBEsol": 0.005}, "spin_in_its_sphere_in_HSE06": {"s": 0.002, "d": 0.001}, "isotropic_a_MHz": {"HSE06": 18.2, "DD-PBE0": 16.2, "r²SCAN": 19.3, "PBEsol": 31.9}, "axial_b_MHz": {"HSE06": 0.4, "DD-PBE0": 0.41, "r²SCAN": 0.39, "PBEsol": 0.31}, "principal_values_in_HSE06_MHz": [19.0, 18.0, 17.6], "axis_of_b_in_HSE06": "0.74 0.06 0.67", "quadrupole_coupling_eQVzz/h_MHz": {"HSE06": -4.41, "DD-PBE0": -4.46, "r²SCAN": -4.26, "PBEsol": -4.15}, "η_in_HSE06": 0.62}, {"nucleus": "¹⁷O", "count": 1, "place_Å": "0.95 0.77 -0.77", "from_the_nearest_atom_with_the_most_spin_Å": 2.08, "neighbours": "2 Al at 1.78 to 1.93 Å, 1 Y at 2.08 Å and 1 La at 2.34 Å", "spin_on_each_atom": {"HSE06": 0.065, "DD-PBE0": 0.067, "r²SCAN": 0.064, "PBEsol": 0.053}, "spin_in_its_sphere_in_HSE06": {"p": 0.005}, "isotropic_a_MHz": {"HSE06": -0.09, "DD-PBE0": -0.2, "r²SCAN": -3.23, "PBEsol": -1.32}, "core's_part_of_a_in_HSE06_MHz": 1.16, "axial_b_MHz": {"HSE06": -3.39, "DD-PBE0": -3.57, "r²SCAN": -3.57, "PBEsol": -2.36}, "principal_values_in_HSE06_MHz": [-6.86, 3.76, 2.83], "axis_of_b_in_HSE06": "0.53 0.67 -0.53", "quadrupole_coupling_eQVzz/h_MHz": {"HSE06": -4.38, "DD-PBE0": -4.43, "r²SCAN": -4.28, "PBEsol": -4.05}, "η_in_HSE06": 0.3}], "agreement_between_methods": {"about": "Each is against HSE06. The overlap is 1 − Σ|s − s′|/Σ(|s| + |s′|) over all atoms, and is 1 where their spins are the same. The counts and the mean are over the shells above that have a principal value of 5 MHz or more in HSE06, and the mean is of the changes' sizes, in the principal value whose axis lies nearest to that of HSE06's largest.", "DD-PBE0": {"overlap_of_the_atoms'_spins": 0.99, "shells_with_the_same_sign_of_a": "8 of 8", "same_strongest_shell": true, "mean_change_in_the_largest_principal_value_percent": 6}, "r²SCAN": {"overlap_of_the_atoms'_spins": 0.98, "shells_with_the_same_sign_of_a": "8 of 8", "same_strongest_shell": true, "mean_change_in_the_largest_principal_value_percent": 14}, "PBEsol": {"overlap_of_the_atoms'_spins": 0.87, "shells_with_the_same_sign_of_a": "8 of 8", "same_strongest_shell": true, "mean_change_in_the_largest_principal_value_percent": 28}}, "host_crystal": {"space_group": "R-3c", "primitive_cell_Å": ["-4.7596 0.0000 0.0000", "2.3798 -4.1219 0.0000", "-2.3798 1.3740 4.3321"], "supercell_matrix": [[-2, -3, -1], [0, 2, -1], [3, 0, -1]], "nearest_image_Å": 12.7}, "run_times": ["a rough start in PBEsol or PBEsol+U, an HSE06 relaxation, and the couplings in HSE06 and then in the three other methods, in VASP (190 atoms): 8,158 s on 16 vCPUs (AMD EPYC)."]}